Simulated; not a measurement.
{"material": "amorphous SiO₂/largely crystalline HfO₂ with an oxide layer of Tm, at 10.9×10¹⁴ cations/cm²", "family": "thinner and thicker dipole layers between amorphous silica and largely crystalline hafnia", "design": {"dopant": "Tm", "codopant": null, "share": 50, "cations": 12}, "added_cations_1e14_per_cm2": {"Tm": 10.88}, "method": "Learned potentials made this structure. NEP89 quenched the two films, and PET-MAD relaxed them, and then, with every mass set to 25 u, melted the middle of the stack at 5000 K, held it at 3200 K for 4.5 ps, cooled it to 1400 K in 9 ps and then to 100 K, and relaxed it. r²SCAN in our DFT code at 500 eV (PAW, Γ point, dipole correction) then relaxed it for up to 12 steps, towards 0.12 eV/Å. Atoms tagged 0 stayed where the potentials put them, and those tagged 2 moved as one body. The undoped stacks' and crystalline oxides' values were calculated beforehand in our DFT code, with the same PAW files. A threshold shift is the vacuum step of a blank, which is the same stack with a layer of HfO₂, less this stack's. The learned potential is poor for open 4f shells, so it melted Lu in place of Tm, and only the DFT relaxation tells the two apart. There Tm is trivalent, with its 4f electrons held in the core, so their levels are left out of the gap. The blank's layer has as many cations as this one. What HSE06 adds to the blank is taken from a blank with eight. No cell was tested for whether bonds still join the silica to the hafnia.", "check_against_measurements": "At this dose the method failed its check. With La, Al and Y, mean shifts from the blank were 0.37 V off, where predicting no shift gives 0.29, though the three came out in the measured order. From the stack with no layer, which wasn't the check's zero, they were 0.20 V off. The measured values were interpolated or scaled from other doses, and the other elements and quantities are unchecked at this one. No measured shift was compared for Tm.", "limits": "There is no silicon channel, gate metal or fixed charge, and the layer was put at the interface by hand. The potentials have no explicit long-range electrostatics. PET-MAD's energies favour large dipoles more than r²SCAN's do, so it probably exaggerates differences between layers. The slab's free faces can set its gap. The melt's height is fixed by an assumed volume for each oxide, which the added thickness mostly repeats.", "note": "This is one small glass. Its step scatters from glass to glass by 0.6 to 1.2 V, depending on the layer, so only the mean of many is a prediction. A state's shares are as our DFT code divides it among the atoms, and another division would give other shares.", "caution": "Some of these results are doubtful; see the notes after them.", "zero_of_the_shifts": "The blank only adds HfO₂ to HfO₂, which should shift nothing, yet its vacuum step lies 0.41 ± 0.05 V from that of the stack with no layer, for an unknown cause. So the zero of these shifts is unsure by about that much, and those from the blank were mostly more negative than the measured ones. This layer's mean shift is negative from the blank and positive from the stack with no layer, so the calculation doesn't show which way it moves a threshold.", "threshold_shift_of_all_cells_V": {"mean": -0.392, "standard_error": 0.08, "cells": 128, "mean_from_the_stack_with_no_layer": 0.018}, "r2SCAN": {"vacuum_step_hafnia_less_silica_eV": -2.487, "slab_gap_eV": 3.246, "highest_filled_state_shares": {"O": 0.94, "Si": 0.03, "Hf": 0.0, "Tm": 0.03}, "lowest_empty_state_shares": {"O": 0.39, "Si": 0.0, "Hf": 0.61, "Tm": 0.0}, "threshold_shift_V": 0.541, "largest_force_left_eV_per_angstrom": 0.353, "dopants": {"Tm": {"effective_coordination_number": 5.32, "oxygen_bond_angstrom": 2.208, "share_of_its_oxygens_on_Si": 0.52, "share_of_its_oxygens_on_Hf": 0.4}}, "Si_O_Si_bridges": 38, "oxygens_on_one_Si": 20, "O_O_bonds": 0}, "structure_from_the_learned_potentials": {"cell_angstrom": [10.5, 10.5, 30.0], "elements": "O O O O O Si O Si O O O O Si O Si O Si O Si O O O O Si O Si Si Si O Si O O O Si O Si Si O Si Si O O Si O O Si O Si O O O O O O O Si Si O O O O Si O O O O O O Si O O Si O O O O Hf O Hf Hf Hf Hf O O O O O O O Hf O O O O O O Hf O Hf Hf O O O O O O Hf O O O O Hf O Hf O O O Hf O Hf O O O O Hf O O O O O Hf Hf Hf O O Hf Hf O O Hf O Hf Hf Hf O Tm O O Tm Tm O O O O Tm O Tm Tm O O Tm O Tm O O Tm O O Tm O O O Tm Tm", "tags": "111010001010100110011111111010010001111111010010001100111010000001000010112111222221212221211121221211112122112121212222221122122212111112112112111111111111111111111111111111", "positions_angstrom": [[4.83, 0.813, 10.812], [2.523, 7.686, 9.845], [8.132, 1.15, 11.308], [7.817, 4.798, 7.937], [0.713, 4.215, 15.021], [1.522, 1.25, 6.186], [5.402, 3.393, 7.68], [4.64, 0.647, 6.317], [3.4, 2.51, 11.892], [2.52, 8.545, 5.366], [4.121, 4.239, 9.771], [1.077, 5.396, 6.667], [4.769, 10.438, 9.371], [9.558, 6.74, 7.898], [8.636, 4.002, 6.781], [9.364, 0.956, 9.018], [2.611, 7.226, 11.412], [3.071, 0.876, 6.072], [10.462, 2.067, 8.54], [0.29, 10.481, 15.418], [8.125, 0.188, 15.562], [7.47, 6.884, 9.524], [4.273, 0.876, 13.658], [9.407, 4.734, 11.644], [8.948, 2.131, 13.811], [9.351, 9.604, 15.406], [4.506, 10.272, 14.819], [1.106, 8.886, 6.083], [0.294, 3.983, 12.086], [4.436, 5.568, 5.685], [0.708, 10.421, 5.623], [0.655, 2.83, 9.717], [4.964, 9.688, 5.684], [10.241, 6.297, 6.479], [1.336, 2.779, 5.58], [7.007, 8.294, 10.232], [8.05, 2.243, 12.478], [8.231, 9.316, 10.105], [3.65, 0.915, 12.13], [9.078, 0.165, 10.41], [8.099, 3.705, 11.713], [9.457, 5.171, 10.057], [2.011, 4.146, 6.213], [10.355, 10.307, 11.25], [1.316, 8.785, 7.71], [4.153, 4.334, 8.165], [2.454, 10.417, 12.161], [5.995, 3.208, 6.156], [0.04, 7.7, 5.701], [4.352, 5.691, 7.306], [9.368, 5.978, 12.634], [9.466, 8.797, 14.059], [7.597, 3.036, 6.05], [9.241, 5.176, 5.811], [3.173, 10.129, 9.305], [5.556, 5.0, 14.329], [5.423, 7.806, 12.905], [9.753, 3.099, 7.522], [6.59, 8.001, 11.811], [5.626, 4.54, 5.291], [3.855, 8.33, 7.605], [4.02, 8.399, 5.975], [4.667, 7.1, 5.239], [5.421, 1.825, 5.552], [1.115, 1.322, 7.731], [5.73, 9.128, 9.566], [2.792, 3.655, 7.566], [5.012, 0.698, 7.902], [2.661, 8.774, 8.627], [3.067, 4.83, 5.171], [6.525, 2.149, 13.025], [8.626, 5.834, 8.867], [2.152, 0.657, 21.165], [2.33, 3.386, 20.717], [2.264, 2.245, 24.828], [5.192, 4.54, 12.854], [3.69, 9.98, 20.478], [7.075, 8.652, 19.115], [7.514, 8.643, 24.401], [2.262, 6.057, 23.306], [0.513, 8.644, 24.403], [0.514, 3.393, 24.403], [7.514, 7.17, 23.013], [2.048, 8.648, 20.623], [0.513, 9.895, 22.818], [5.968, 2.929, 17.355], [0.514, 1.922, 23.013], [5.764, 7.498, 24.827], [0.514, 4.644, 22.82], [5.776, 7.098, 18.715], [9.261, 9.937, 24.774], [5.178, 8.998, 14.01], [0.178, 3.026, 19.558], [9.018, 8.782, 16.83], [9.262, 2.245, 24.827], [7.643, 6.078, 19.097], [4.014, 8.643, 24.404], [7.512, 1.92, 23.013], [6.175, 2.156, 19.246], [5.762, 6.056, 23.305], [9.329, 5.468, 21.194], [4.23, 5.52, 19.234], [5.815, 5.885, 21.188], [6.839, 4.292, 15.056], [2.263, 7.496, 24.829], [5.979, 3.32, 20.879], [5.762, 0.807, 23.302], [9.263, 7.496, 24.828], [4.211, 2.842, 19.157], [5.505, 8.157, 17.024], [4.011, 4.643, 22.822], [0.419, 9.841, 20.717], [7.513, 9.894, 22.817], [2.474, 7.072, 19.307], [4.011, 9.893, 22.82], [4.266, 8.229, 19.603], [2.261, 9.938, 24.777], [2.262, 0.808, 23.304], [0.513, 7.171, 23.014], [9.263, 0.808, 23.302], [5.763, 2.247, 24.828], [5.762, 4.688, 24.779], [7.931, 3.315, 19.235], [2.4, 3.814, 17.617], [7.513, 3.392, 24.403], [4.013, 1.921, 23.014], [9.335, 8.593, 20.477], [4.013, 7.169, 23.017], [7.511, 4.644, 22.82], [2.26, 4.688, 24.78], [7.487, 4.824, 20.683], [9.263, 6.057, 23.304], [7.705, 9.882, 20.587], [9.202, 0.644, 21.16], [0.088, 0.16, 18.937], [2.157, 2.295, 18.941], [4.145, 4.319, 20.795], [9.262, 4.686, 24.776], [2.371, 5.885, 21.15], [9.494, 1.84, 18.496], [5.764, 9.938, 24.776], [0.683, 4.666, 20.702], [4.35, 4.393, 17.405], [4.013, 3.392, 24.404], [4.281, 4.906, 15.392], [7.794, 4.643, 17.156], [3.045, 0.382, 18.719], [5.922, 5.642, 17.321], [1.152, 5.504, 16.635], [2.039, 3.74, 10.837], [0.84, 1.77, 17.322], [1.402, 7.763, 12.335], [2.372, 5.647, 11.654], [1.843, 6.788, 15.06], [0.65, 9.563, 12.929], [1.156, 8.196, 18.116], [1.589, 10.059, 17.166], [10.442, 2.344, 15.34], [4.054, 7.615, 12.076], [0.751, 5.9, 19.136], [6.95, 9.671, 17.11], [5.556, 0.449, 15.864], [0.84, 5.786, 13.394], [5.625, 6.666, 14.104], [8.82, 2.65, 16.721], [9.53, 7.38, 18.476], [9.536, 5.815, 17.03], [3.241, 9.61, 15.634], [6.986, 2.036, 15.177], [3.114, 6.453, 17.395], [5.697, 0.38, 20.712], [7.637, 0.688, 18.807], [5.385, 3.244, 11.368], [3.833, 7.332, 15.623]]}, "structure_after_r2SCAN": {"cell_angstrom": [10.5, 10.5, 30.0], "elements": "O O O O O Si O Si O O O O Si O Si O Si O Si O O O O Si O Si Si Si O Si O O O Si O Si Si O Si Si O O Si O O Si O Si O O O O O O O Si Si O O O O Si O O O O O O Si O O Si O O O O Hf O Hf Hf Hf Hf O O O O O O O Hf O O O O O O Hf O Hf Hf O O O O O O Hf O O O O Hf O Hf O O O Hf O Hf O O O O Hf O O O O O Hf Hf Hf O O Hf Hf O O Hf O Hf Hf Hf O Tm O O Tm Tm O O O O Tm O Tm Tm O O Tm O Tm O O Tm O O Tm O O O Tm Tm", "tags": "111010001010100110011111111010010001111111010010001100111010000001000010112111222221212221211121221211112122112121212222221122122212111112112112111111111111111111111111111111", "positions_angstrom": [[4.87, 0.894, 10.732], [2.571, 7.619, 9.765], [7.981, 1.005, 11.144], [7.817, 4.798, 7.937], [0.814, 4.585, 14.809], [1.522, 1.25, 6.186], [5.402, 3.393, 7.68], [4.64, 0.647, 6.317], [3.481, 2.708, 11.73], [2.52, 8.545, 5.366], [4.097, 4.379, 9.747], [1.077, 5.396, 6.667], [4.784, 10.451, 9.346], [9.558, 6.74, 7.898], [8.636, 4.002, 6.781], [9.302, 0.978, 8.891], [2.654, 7.306, 11.354], [3.071, 0.876, 6.072], [10.462, 2.067, 8.54], [0.424, 10.768, 15.001], [8.238, 0.327, 15.144], [7.437, 6.844, 9.494], [4.312, 1.178, 13.534], [9.369, 4.729, 11.564], [9.024, 2.22, 13.464], [9.534, 9.829, 15.143], [4.646, 10.56, 14.631], [1.106, 8.886, 6.083], [0.291, 4.106, 12.084], [4.436, 5.568, 5.685], [0.708, 10.421, 5.623], [0.612, 2.78, 9.776], [4.964, 9.688, 5.684], [10.241, 6.297, 6.479], [1.336, 2.779, 5.58], [7.058, 8.315, 10.102], [8.041, 2.207, 12.197], [8.342, 9.237, 9.875], [3.726, 1.13, 12.001], [9.048, 0.142, 10.245], [8.136, 3.62, 11.352], [9.558, 5.239, 10.014], [2.011, 4.146, 6.213], [10.341, 10.445, 11.113], [1.316, 8.785, 7.71], [4.153, 4.334, 8.165], [2.516, 10.654, 12.067], [5.995, 3.208, 6.156], [0.04, 7.7, 5.701], [4.352, 5.691, 7.306], [9.125, 5.926, 12.573], [9.711, 8.743, 13.997], [7.597, 3.036, 6.05], [9.241, 5.176, 5.811], [3.191, 10.109, 9.334], [5.696, 5.256, 14.048], [5.496, 8.027, 12.737], [9.753, 3.099, 7.522], [6.69, 8.153, 11.696], [5.626, 4.54, 5.291], [3.855, 8.33, 7.605], [4.02, 8.399, 5.975], [4.667, 7.1, 5.239], [5.421, 1.825, 5.552], [1.115, 1.322, 7.731], [5.774, 9.166, 9.5], [2.792, 3.655, 7.566], [5.012, 0.698, 7.902], [2.661, 8.774, 8.627], [3.067, 4.83, 5.171], [6.555, 2.29, 12.835], [8.626, 5.834, 8.867], [2.49, 1.225, 20.651], [2.54, 3.859, 20.295], [2.568, 2.812, 24.325], [5.383, 4.827, 12.557], [4.016, 10.452, 20.055], [7.285, 9.018, 18.829], [7.817, 9.21, 23.898], [2.566, 6.623, 22.802], [0.817, 9.211, 23.9], [0.818, 3.959, 23.9], [7.818, 7.736, 22.51], [2.483, 9.161, 20.512], [0.816, 10.461, 22.316], [6.209, 3.16, 16.982], [0.818, 2.488, 22.51], [6.068, 8.065, 24.324], [0.818, 5.211, 22.317], [5.971, 7.421, 18.342], [9.565, 10.504, 24.271], [5.248, 9.273, 13.782], [0.393, 3.613, 19.02], [9.348, 9.258, 16.697], [9.566, 2.812, 24.324], [7.878, 6.472, 18.588], [4.318, 9.209, 23.901], [7.816, 2.487, 22.51], [6.456, 2.54, 18.918], [6.066, 6.623, 22.802], [9.599, 6.024, 20.671], [4.444, 5.867, 18.751], [6.12, 6.426, 20.659], [7.006, 4.559, 14.721], [2.567, 8.063, 24.326], [6.254, 3.831, 20.458], [6.066, 1.374, 22.799], [9.567, 8.063, 24.325], [4.468, 3.123, 18.866], [5.763, 8.461, 16.668], [4.315, 5.209, 22.319], [0.776, 10.225, 20.206], [7.816, 10.46, 22.314], [2.696, 7.654, 19.037], [4.315, 10.459, 22.317], [4.544, 8.668, 19.23], [2.564, 10.504, 24.274], [2.566, 1.374, 22.8], [0.817, 7.738, 22.511], [9.567, 1.375, 22.799], [6.067, 2.814, 24.325], [6.066, 5.255, 24.276], [8.196, 3.738, 18.793], [2.693, 4.166, 17.336], [7.817, 3.959, 23.9], [4.317, 2.487, 22.511], [9.611, 9.077, 20.122], [4.317, 7.736, 22.514], [7.815, 5.21, 22.317], [2.564, 5.254, 24.277], [7.759, 5.29, 20.202], [9.567, 6.624, 22.801], [8.022, 10.337, 20.175], [9.515, 1.138, 20.682], [0.617, 0.958, 18.666], [2.337, 2.593, 18.632], [4.367, 4.729, 20.329], [9.566, 5.253, 24.273], [2.646, 6.359, 20.696], [9.729, 2.339, 18.049], [6.067, 10.505, 24.273], [0.942, 5.153, 20.214], [4.667, 4.544, 17.031], [4.317, 3.959, 23.901], [4.416, 5.058, 15.086], [8.063, 5.059, 16.661], [3.327, 0.733, 18.265], [6.107, 5.922, 16.934], [1.403, 5.81, 16.414], [2.013, 3.894, 10.756], [1.068, 2.181, 16.777], [1.394, 7.952, 12.112], [2.382, 5.763, 11.713], [1.986, 7.081, 14.79], [0.745, 9.776, 12.775], [1.214, 8.971, 18.329], [1.723, 10.505, 16.835], [10.657, 2.673, 14.812], [4.087, 7.793, 11.99], [1.012, 6.416, 18.698], [7.15, 10.005, 16.831], [5.718, 0.726, 15.643], [0.678, 6.131, 13.264], [5.738, 6.916, 13.93], [9.016, 3.003, 16.247], [9.71, 7.737, 18.229], [9.781, 6.262, 16.663], [3.371, 9.914, 15.421], [7.17, 2.292, 14.93], [3.139, 7.211, 17.148], [6.018, 0.898, 20.326], [7.952, 1.091, 18.397], [5.498, 3.422, 11.17], [3.938, 7.709, 15.305]]}, "notes_on_the_results": {"known_limit": "Where our DFT code holds a lanthanide's 4f shell in the core, it uses pslibrary's PAW files with an added f projector. That projector was set by agreement with VASP, so a repeat in VASP isn't wholly independent. "}, "run_times": ["melt and quench of 2 cells with the learned potential PET-MAD, 64 runs (174 atoms): 3,238 to 5,021 s each on 4 vCPUs (AMD EPYC).", "r²SCAN relaxation in our DFT code, 128 runs (174 atoms): 156 to 1,093 s each on 16 vCPUs (AMD EPYC, Intel Xeon).", "HSE06 single point in our DFT code, 4 runs (174 atoms): 609 to 1,750 s each on 16 vCPUs (AMD EPYC, Intel Xeon)."]}